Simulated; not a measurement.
{"formula": "Zr2TiNi2Pd2As4", "space_group": "Pm", "property": "band gap", "method": {"name": "HSE06, without phonons or spin–orbit coupling", "program": "dft", "known_error": "In our tests HSE06 closed several narrow gaps, of up to 0.3 eV, and an optical one of 0.75 eV. A zero can also be false where the real crystal has a lower symmetry."}, "structure": {"cell": {"a": 6.4, "b": 3.799, "c": 7.487, "beta": 91.45}, "sites": [["Zr", "1a", 0, 0, 0], ["Zr", "1b", 0.0709, 0.5, 0.3714], ["Ti", "1a", 0.5012, 0, 0.8686], ["Ni", "1a", 0.3943, 0, 0.2426], ["Ni", "1b", 0.6772, 0.5, 0.127], ["Pd", "1a", 0.8971, 0, 0.6198], ["Pd", "1b", 0.1862, 0.5, 0.7459], ["As", "1a", 0.3305, 0, 0.5537], ["As", "1a", 0.7625, 0, 0.3013], ["As", "1b", 0.3089, 0.5, 0.0691], ["As", "1b", 0.7603, 0.5, 0.815]], "relaxed_in": "r²SCAN", "starting_structure": "a calculated one from the Open Quantum Materials Database"}, "values": {"band_gap_eV": 0.0}, "ground_state": {"method": "r²SCAN", "program": "dft", "energy_above_hull_meV_per_atom": 25, "band_gap_eV": 0.0, "magnetic_order": "none"}, "notes_on_the_results": {"notes": ["The valence and conduction bands overlap, by at least 0.46 eV."]}, "run_times": {"this_property": ["HSE06 single point with band energies (11 atoms, 105 k-points, bands at 14 k-points): 53 s on 16 vCPUs (AMD EPYC)."]}}